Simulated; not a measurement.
{"formula": "RuMo2Se4", "space_group": "P1", "property": "electric field gradients and quadrupole couplings", "method": {"name": "r²SCAN", "program": "dft", "known_error": "In our tests on 74 crystals, 83 quadrupole couplings of various elements lay typically 10% from the measured ones, and within 25% four times in five, though small ones can be far off."}, "notes": ["The gradients are for atoms at rest. Vzz is the tensor's principal value of largest size. A coupling is the size of eQVzz/h, for the isotope's tabulated quadrupole moment Q (Stone, IAEA, INDC(NDS)-0833, 2021). A site's number counts its element's sites in the structure's order."], "caution": "Some of these results are doubtful; see the notes after them.", "structure": {"cell": {"a": 6.715, "b": 6.74, "c": 6.759, "alpha": 92.69, "beta": 92.99, "gamma": 94.24}, "sites": [["Ru", "1a", 0, 0, 0], ["Ru", "1a", 0.1327, 0.6846, 0.1714], ["Mo", "1a", 0.0915, 0.4758, 0.8183], ["Mo", "1a", 0.311, 0.8234, 0.86], ["Mo", "1a", 0.7847, 0.6461, 0.9538], ["Mo", "1a", 0.9621, 0.7852, 0.6476], ["Se", "1a", 0.1689, 0.1145, 0.6914], ["Se", "1a", 0.2805, 0.614, 0.5294], ["Se", "1a", 0.3225, 0.0128, 0.192], ["Se", "1a", 0.416, 0.505, 0.0337], ["Se", "1a", 0.6778, 0.9673, 0.7846], ["Se", "1a", 0.7574, 0.4507, 0.624], ["Se", "1a", 0.8283, 0.8508, 0.2804], ["Se", "1a", 0.9194, 0.3575, 0.1418]], "relaxed_in": "r²SCAN", "starting_structure": "a calculated one from the Alexandria database"}, "values": {"sites": {"Ru1": {"Vzz_1e21_V_per_m2": 6.93, "asymmetry": 0.76, "isotope": "101Ru", "quadrupole_coupling_size_MHz": 77.0, "highest_NQR_line_MHz": 21.2}, "Ru2": {"Vzz_1e21_V_per_m2": -6.55, "asymmetry": 0.67, "isotope": "101Ru", "quadrupole_coupling_size_MHz": 72.8, "highest_NQR_line_MHz": 20.3}, "Mo1": {"Vzz_1e21_V_per_m2": -6.46, "asymmetry": 0.68, "Vzz_axis": "at 22° to its shortest bond (to Se)", "isotope": "95Mo", "quadrupole_coupling_size_MHz": 3.44, "highest_NQR_line_MHz": 0.958}, "Mo2": {"Vzz_1e21_V_per_m2": -8.92, "asymmetry": 0.54, "Vzz_axis": "at 40° to its shortest bond (to Se)", "isotope": "95Mo", "quadrupole_coupling_size_MHz": 4.75, "highest_NQR_line_MHz": 1.35}, "Mo3": {"Vzz_1e21_V_per_m2": -8.21, "asymmetry": 0.32, "Vzz_axis": "at 34° to its shortest bond (to Se)", "isotope": "95Mo", "quadrupole_coupling_size_MHz": 4.36, "highest_NQR_line_MHz": 1.28}, "Mo4": {"Vzz_1e21_V_per_m2": 7.51, "asymmetry": 0.54, "Vzz_axis": "at 77° to its shortest bond (to Se)", "isotope": "95Mo", "quadrupole_coupling_size_MHz": 3.99, "highest_NQR_line_MHz": 1.14}, "Se1": {"Vzz_1e21_V_per_m2": -16.3, "asymmetry": 1.0}, "Se2": {"Vzz_1e21_V_per_m2": 13.6, "asymmetry": 0.44}, "Se3": {"Vzz_1e21_V_per_m2": -17.1, "asymmetry": 0.4}, "Se4": {"Vzz_1e21_V_per_m2": 15.5, "asymmetry": 0.52}, "Se5": {"Vzz_1e21_V_per_m2": 13.7, "asymmetry": 0.45}, "Se6": {"Vzz_1e21_V_per_m2": 3.7, "asymmetry": 0.59}, "Se7": {"Vzz_1e21_V_per_m2": -15.0, "asymmetry": 0.08}, "Se8": {"Vzz_1e21_V_per_m2": 16.6, "asymmetry": 0.16}}}, "ground_state": {"method": "r²SCAN", "program": "dft", "energy_above_hull_meV_per_atom": 48, "magnetic_order": "none"}, "notes_on_the_results": {"notes": ["By Löwdin's projections, Mo2's d orbitals hold 5.17 electrons, and dxy + dx²−y² − (dxz + dyz)/2 − dz² is −0.33, with z along the axis of Vzz; Mo3's d orbitals hold 5.16 electrons, and dxy + dx²−y² − (dxz + dyz)/2 − dz² is −0.26, with z along the axis of Vzz; Mo4's d orbitals hold 5.20 electrons, and dxy + dx²−y² − (dxz + dyz)/2 − dz² is +0.21, with z along the axis of Vzz. These counts move charge from anions to cations, so they compare only between sites with like neighbours, and to about 0.03 electron. A positive imbalance makes Vzz more positive, but uneven p orbitals, which aren't counted, often outweigh it.", "Where the asymmetry is near 1, Vzz's sign and axis say little.", "The remaining notes are on the crystal's structure and ground state.", "The crystal lies 48 meV per atom above another structure of this formula, one from the Materials Project in space group P-1.", "At its size, the gap in r²SCAN is typically 20 to 40% too narrow, by our tests, and can be under half the real one."]}, "run_times": {"this_property": ["r²SCAN single point with electric field gradients (14 atoms, 128 k-points): 28 s on 16 vCPUs (Intel Xeon).", "r²SCAN single point (14 atoms, 128 k-points): 39 s on 16 vCPUs (AMD EPYC).", "Together these used 18 vCPU-minutes."]}}